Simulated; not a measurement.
{"formula": "BeZnSn2As4", "space_group": "I-4", "property": "point defect", "of": {"defect": "Be vacancy"}, "method": {"name": "HSE06 supercell at one k-point, with the atoms held where r²SCAN left them after a search in PBEsol, and corrected for its size", "program": "VASP 6.6.1, with our DFT code for the band gap and the permittivities, our DFT code for the step to the valence-band top, and pydefect 0.10.1 for the correction", "known_error": "This sort of defect wasn't checked systematically, but donors' levels deeper than 0.1 eV were 0.3 eV from measured ones on average, and anion vacancies' 0.5 eV. Any check of this hybrid's levels against measurement, here or in the notes, used r²SCAN's step from the supercell's highest filled level to the valence-band top. None was repeated with the hybrid's own step, which is used here. That step is calculated in our DFT code, and is taken to be the same in VASP."}, "notes": ["Charges from +4 to −2 were calculated, in a supercell of 48 atoms whose images lie 10.7 Å apart. There, at one mean-value k-point, away from Γ, VASP relaxed 26 defect structures with PBEsol, and then, with r²SCAN, the best at each charge that the defect held. A relaxation stops, often at its first step in the second functional, once it is predicted to gain under 4 meV more in the first or 8 meV in the second, and that gain is counted. One that runs out of steps may have up to 50 meV left. The size correction (after Kumagai and Oba) uses a static permittivity of 14.3 to 14.4 by axis.", "At a charge of 0 or above, the vacancy's holes can bond the anions around it in many ways. So further starting structures brought those anions together, or moved one towards the empty site. The most promising new structures, if any, were also relaxed in r²SCAN, and count where it finds them clearly lower. A still lower one isn't ruled out.", "The remaining notes are on the crystal's structure and ground state.", "With spin–orbit coupling a gap in r²SCAN is usually too narrow, so it needn't be nearer the real one than the gap without."], "caution": "Some of these results are doubtful; see the notes after them.", "structure": {"cell": {"a": 5.73, "c": 11.554}, "sites": [["Be", "2a", 0, 0, 0], ["Zn", "2c", 0, 0.5, 0.25], ["Sn", "2b", 0, 0, 0.5], ["Sn", "2d", 0, 0.5, 0.75], ["As", "8g", 0.2119, 0.2362, 0.1197]], "relaxed_in": "r²SCAN", "starting_structure": "a calculated one from the Open Quantum Materials Database"}, "values": {"host_band_gap_eV": 1.15, "stable_charges": [1, 0, -2], "further_charges_may_be_stable": true, "transition_levels": [{"charges": "+1/0", "above_valence_band_eV": 0.16, "below_conduction_band_eV": 0.99}, {"charges": "0/-2", "above_valence_band_eV": 0.35, "below_conduction_band_eV": 0.8}]}, "ground_state": {"method": "r²SCAN", "program": "our DFT code", "energy_above_hull_meV_per_atom": 5, "magnetic_order": "none"}, "notes_on_the_results": {"notes": ["VASP then ran HSE06 on five of the defect's structures and on the perfect cell, with the atoms held. Those are the states that were stable in r²SCAN or might become so, and the hybrid hasn't tested any other charge. The valence-band top is the perfect cell's highest level, moved by HSE06's own step from its k-point to the true top, and the gap of 1.2 eV is HSE06's by our DFT code. These values leave out spin–orbit coupling, which narrows the ground state's gap by 0.11 eV. The step from the perfect cell's highest filled level to the valence-band top is 0.55 eV, by two HSE06 runs in our DFT code on r²SCAN's structures: the perfect supercell at its one k-point, and the crystal's own cell on a k-mesh. Having only one k-point shifts that level, usually downwards through the exact exchange, and counting the step from it cancels that error.", "A hybrid can put a charge's structures and spins in another order than r²SCAN does, and tends to favour bonds between anions. So any other one that r²SCAN had relaxed was to be repeated too, if by r²SCAN's differences of energy it would come within 0.2 eV of being stable in HSE06, within 0.5 eV at a charge that HSE06 hadn't yet run, or within 0.8 eV where it has more such bonds than r²SCAN's choice. None came so near.", "As the Fermi level rises through the gap, the defect's charge goes from +1 to 0, then −2. (+1/0) lies 0.16 eV above the valence-band top and 0.99 eV below the conduction-band bottom. (0/−2) lies 0.35 eV above the valence-band top and 0.80 eV below the conduction-band bottom. It takes more than one electron at once, but there the charge −1 lies 0.02 eV higher, so near that a negative U isn't shown.", "Counting from the valence-band top, the study from r²SCAN's energies, in the same gap, has (+1/0) at 0.12 eV; (0/−2) at 0.32 eV.", "At a charge of −2, its 4 nearest As (at first 2.28 Å away) move about 0.15 Å inwards. At a charge of 0, one As atom nearby moves 1.8 Å, into the empty site, and then has 3 As at 2.52 to 2.63 Å. At a charge of +1, with one unpaired electron and 53% of the atoms' spin on two Sn and one As, one As atom nearby moves 2.0 Å, into the empty site, and then has 3 As at 2.51 Å.", "At a charge of 0 and +1 it has in effect become As on Be's site beside a vacancy of As. No barrier to that change was calculated, so a plain vacancy may persist, with other levels. Only the nearest neighbours are listed, so longer bonds may be left out.", "The remaining notes are on the crystal's structure and ground state.", "At its size, the gap in r²SCAN is typically 20 to 40% too narrow, by our tests, and can be under half the real one."]}, "run_times": {"this_property": ["Our DFT code, r²SCAN single point (8 atoms, 4×4×4 k-mesh): 10 s on 4 vCPUs (Intel Xeon Platinum 8488C).", "Our DFT code, HSE06 single point with band energies (8 atoms, 75 k-points, bands at 2 k-points): 56 s on 16 vCPUs (AMD EPYC).", "Our DFT code, r²SCAN single point with band energies (8 atoms, 5×5×5 k-mesh, bands at 4 k-points): 11 s on 4 vCPUs (Intel Xeon Platinum 8488C).", "Our DFT code, r²SCAN DFPT Γ-point phonons, permittivity and Born charges with their ground state (8 atoms, 200 k-points, further k-points of its own for the field's response): 5.3 min on 4 vCPUs (Intel Xeon 6975P-C).", "pydefect, finite-size charge corrections, 31 runs: 2 to 3 s each on 4 vCPUs, summing to 71 s.", "Our DFT code, HSE06 single point of the perfect supercell for the step to the valence-band top (48 atoms, 1 k-point): 10 s on 16 vCPUs (Intel Xeon).", "Our DFT code, HSE06 single point with band edges for the step to the valence-band top (8 atoms, 125 k-points): 10 s on 16 vCPUs (Intel Xeon).", "Its runs, timed or not, include those on the perfect crystal, and the semilocal search for the defect's structures."]}}